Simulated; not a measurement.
{"formula": "V2FePt2", "space_group": "C2/m", "property": "orbital make-up of the electronic states", "method": {"name": "r²SCAN, with Löwdin's projections of the states", "program": "our DFT code", "known_error": "In our tests on 61 crystals, our DFT code and VASP agreed within 0.05 eV on a centre and 1 point on a share nine times in ten, but another choice of orbitals often changes a share by 10 to 60% of itself, and typically moves a centre by 0.1 eV, or by 0.3 for an early metal's d and 0.7 for a metal's p."}, "notes": ["Our DFT code projects the states on free atoms' orbitals, made orthogonal by Löwdin's method, and our own script averages over energy, so counts and shares are approximate.", "A shell's centre is the mean energy of the middle 80% of its filled states, over all its element's atoms, and its marks are the means around their 10% and 90% points. Its count includes its share of the bonds, so a formally empty shell has one too.", "Energies are from the Fermi level, and states are counted down to −12 eV, or −17 for V 3d. A shell may have gaps between its marks, so its centre is a mean and needn't be a level. Weight in a distant band can pull a mark far out, and the centre too.", "Densities of states are of both spins, and are converged to about 5%, except beside narrow peaks and in dips. Those at the Fermi level are averaged over about 0.1 eV, so beside a steep edge they take in its tail.", "The rest of the states lies in shells that aren't named, such as most elements' outer s, or in no orbital, as between the atoms. Most metals' empty p shells aren't projected on, so their neighbours' counts and shares take in part of that weight.", "These states are calculated without spin–orbit coupling, which would split Pt 5d.", "The remaining notes are on the crystal's structure and ground state.", "r²SCAN puts the magnetic metals Cr, Fe and Co too low in energy beside many of their compounds, so one that has been made can seem unstable, most of all where that element is among its competing phases.", "r²SCAN can give a metal moments that are too large, or that the real one lacks, and can choose the wrong order."], "structure": {"cell": {"a": 8.454, "b": 3.831, "c": 5.964, "beta": 133.24}, "sites": [["V", "4i", 0.413, 0, 0.2122], ["Fe", "2a", 0, 0, 0], ["Pt", "4i", 0.2081, 0, 0.622]], "relaxed_in": "r²SCAN", "starting_structure": "a calculated one from the Alexandria database"}, "values": {"filled_shells": {"V 3d": {"electrons_per_atom": 3.9, "centre_eV": -2.1, "lower_mark_eV": -5.3, "upper_mark_eV": -0.3}, "Fe 3d": {"electrons_per_atom": 6.6, "centre_eV": -2.99, "lower_mark_eV": -5.1, "upper_mark_eV": -0.9}, "Pt 5d": {"electrons_per_atom": 8.9, "centre_eV": -4.23, "lower_mark_eV": -5.9, "upper_mark_eV": -1.9}}, "states_at_the_fermi_level_per_eV_per_atom": 0.88, "mean_states_per_eV_per_atom_in_ranges_from_the_fermi_level": {"−1.5 to 0 eV": 0.89, "−0.3 to 0 eV": 0.82, "0 to 0.3 eV": 0.83, "0 to 1.5 eV": 1.15}, "shares_at_the_fermi_level_percent": {"V 3d": 59, "Fe 3d": 15, "Pt 5d": 15, "the rest": 10}, "states_at_the_fermi_level_per_eV_per_atom_of_its_element": {"V 3d": 1.3, "Fe 3d": 0.68, "Pt 5d": 0.33}}, "ground_state": {"method": "r²SCAN", "program": "our DFT code", "energy_above_hull_meV_per_atom": 129, "magnetic_order": "ferrimagnetic"}, "notes_on_the_results": {"notes": ["Within 1.5 eV of the Fermi level the density of states, per eV and atom and averaged over about 0.1 eV, is highest (1.78) at +1.45 eV. Within 1.5 eV of the Fermi level it is lowest (0.76) at −0.30 eV."]}, "run_times": {"this_property": ["Our DFT code, r²SCAN single point with density of states (5 atoms, 11×11×11 k-mesh, 20×20×20 k-mesh for the density of states, spin-polarised): 1.9 min on 16 vCPUs (Intel Xeon)."]}}